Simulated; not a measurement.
{"formula": "Cs2ZnGeTe4", "space_group": "I-42m", "property": "spin–orbit splittings at the band edges", "method": {"name": "r²SCAN with spin–orbit coupling", "program": "dft", "known_error": "In our tests on 11 semiconductors with no atom heavier than tellurium, r²SCAN's split-off energies were typically 5% under the measured ones (in Carrier and Wei, arXiv:cond-mat/0403409), while its gaps are usually too narrow, and its spin splittings have had only one test against measurement (Sakano et al., arXiv:1205.3005)."}, "notes": ["The bands, and so the gap, were made self-consistent with spin–orbit coupling, with no atom moved.", "Coordinates of k are in the reciprocal axes of the conventional cell.", "The remaining notes are on the crystal's structure and ground state.", "Without spin–orbit coupling, a narrow gap in r²SCAN+rVV10 of a compound of Sb, Te, Hg or Tl can be too wide as well as too narrow.", "With spin–orbit coupling a gap in r²SCAN+rVV10 is usually too narrow, so it needn't be nearer the real one than the gap without."], "structure": {"cell": {"a": 9.017, "c": 7.157}, "sites": [["Cs", "4c", 0, 0.5, 0], ["Zn", "2a", 0, 0, 0], ["Ge", "2b", 0, 0, 0.5], ["Te", "8i", 0.1543, 0.1543, 0.2592]], "relaxed_in": "r²SCAN+rVV10", "starting_structure": "a calculated one from the Alexandria database"}, "values": {"r²SCAN_gap_without_the_coupling_eV": 0.89, "r²SCAN_gap_with_the_coupling_eV": 0.64, "valence_top_at": "Γ", "conduction_bottom_at": "zone-boundary point k = (1, 0, 0)", "valence_spin_splitting_meV": 0, "valence_spin_splitting_coefficient_α_eV_Å": "under 0.05", "conduction_spin_splitting_meV": 0, "conduction_spin_splitting_coefficient_α_eV_Å": 0.12}, "ground_state": {"method": "r²SCAN+rVV10", "program": "dft", "energy_above_hull_meV_per_atom": 13, "magnetic_order": "none"}, "notes_on_the_results": {"notes": ["Without the coupling, neither edge is a threefold level that lies clear of the other bands, so no split-off energy is given.", "Spins at the valence edge: the band's two branches lie within 1 meV of each other. Near Γ they have no splitting that is linear in k, or one with a coefficient under 0.05 eV Å. The fit gives about 0.049, which is too small to be resolved here.", "Spins at the conduction edge: the band's two branches lie within 1 meV of each other. Near the zone-boundary point k = (1, 0, 0) they part by 2αk, with a linear coefficient α of 0.12 eV Å across [0 0 1] and next to nothing along it. The spins turn the opposite way to k as k goes round the point, in Dresselhaus's pattern. Their component along any one axis makes up at most 50% of their squared length, with each direction of k weighted by its splitting squared. Rashba's pattern makes up 0% of the spins' squared length, with the same weights."]}, "run_times": {"this_property": ["r²SCAN single point, 2 runs (8 atoms): 10 s (32 k-points) and 15 s (160 k-points) on 4 vCPUs (Intel Xeon).", "r²SCAN single point with band energies, 2 runs (8 atoms, 96 k-points): 17 s (bands at 6 k-points) and 25 s (bands at 50 k-points) on 4 vCPUs (Intel Xeon).", "r²SCAN+SOC single point with band energies (8 atoms, 45 k-points, with a search for the band edges over many further k-points): 43 s on 16 vCPUs (Intel Xeon).", "Together these used 16 vCPU-minutes."]}}